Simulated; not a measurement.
{"formula": "Mn3FeRh12", "space_group": "P4/mmm", "property": "orbital make-up of the electronic states", "method": {"name": "r²SCAN, with Löwdin's projections of the states", "program": "our DFT code", "known_error": "In our tests on 61 crystals, our DFT code and VASP agreed within 0.05 eV on a centre and 1 point on a share nine times in ten, but another choice of orbitals often changes a share by 10 to 60% of itself, and typically moves a centre by 0.1 eV, or by 0.3 for an early metal's d and 0.7 for a metal's p."}, "notes": ["Our DFT code projects the states on free atoms' orbitals, made orthogonal by Löwdin's method, and our own script averages over energy, so counts and shares are approximate.", "A shell's centre is the mean energy of the middle 80% of its filled states, over all its element's atoms, and its marks are the means around their 10% and 90% points. Its count includes its share of the bonds, so a formally empty shell has one too.", "Energies are from the Fermi level, and states are counted down to −12 eV. A shell may have gaps between its marks, so its centre is a mean and needn't be a level. Weight in a distant band can pull a mark far out, and the centre too.", "Densities of states are of both spins, and are converged to about 5%, except beside narrow peaks and in dips. Those at the Fermi level are averaged over about 0.1 eV, so beside a steep edge they take in its tail.", "The rest of the states lies in shells that aren't named, such as most elements' outer s, or in no orbital, as between the atoms. Most metals' empty p shells aren't projected on, so their neighbours' counts and shares take in part of that weight.", "The remaining notes are on the crystal's structure and ground state.", "r²SCAN puts the magnetic metals Cr, Fe and Co too low in energy beside many of their compounds, so one that has been made can seem unstable, most of all where that element is among its competing phases.", "r²SCAN can give a metal moments that are too large, or that the real one lacks, and can choose the wrong order."], "values": {"filled_shells": {"Mn 3d": {"electrons_per_atom": 5.5, "centre_eV": -2.81, "lower_mark_eV": -4.9, "upper_mark_eV": -0.8}, "Fe 3d": {"electrons_per_atom": 6.4, "centre_eV": -3.6, "lower_mark_eV": -5.4, "upper_mark_eV": -1.0}, "Rh 4d": {"electrons_per_atom": 8.3, "centre_eV": -2.82, "lower_mark_eV": -5.1, "upper_mark_eV": -0.6}}, "states_at_the_fermi_level_per_eV_per_atom": 0.95, "mean_states_per_eV_per_atom_in_ranges_from_the_fermi_level": {"−1.5 to 0 eV": 1.43, "−0.3 to 0 eV": 1.11, "0 to 0.3 eV": 0.8, "0 to 1.5 eV": 0.85}, "shares_at_the_fermi_level_percent": {"Rh 4d": 79, "Mn 3d": 10, "Fe 3d": 2, "the rest": 9}, "states_at_the_fermi_level_per_eV_per_atom_of_its_element": {"Mn 3d": 0.49, "Fe 3d": 0.35, "Rh 4d": 1.0}}, "structure": {"cell": {"a": 3.788, "c": 15.225}, "sites": [["Mn", "1a", 0, 0, 0], ["Mn", "2g", 0, 0, 0.251], ["Fe", "1b", 0, 0, 0.5], ["Rh", "1c", 0.5, 0.5, 0], ["Rh", "1d", 0.5, 0.5, 0.5], ["Rh", "2h", 0.5, 0.5, 0.251], ["Rh", "4i", 0, 0.5, 0.1256], ["Rh", "4i", 0, 0.5, 0.3771]], "relaxed_in": "r²SCAN", "starting_structure": "a calculated one from the Alexandria database"}, "ground_state": {"method": "r²SCAN", "program": "our DFT code", "energy_above_hull_meV_per_atom": 18, "magnetic_order": "ferrimagnetic"}, "notes_on_the_results": {"notes": ["Within 1.5 eV of the Fermi level the density of states, per eV and atom and averaged over about 0.1 eV, is highest (1.76) at −1.20 eV. Within 1.5 eV of the Fermi level it is lowest (0.50) at the upper end of that range."]}, "run_times": {"this_property": ["Our DFT code, r²SCAN single point with density of states (16 atoms, 243 k-points, 1,445-point k-mesh for the density of states, spin-polarised): 1.7 min on 16 vCPUs (Intel Xeon)."]}}